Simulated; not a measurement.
{"formula": "C14H32CaN10O16", "space_group": "P-1", "property": "spin–orbit splittings at the band edges", "method": {"name": "r²SCAN with spin–orbit coupling", "program": "dft", "known_error": "In our tests on 11 semiconductors with no atom heavier than tellurium, r²SCAN's split-off energies were typically 5% under the measured ones (in Carrier and Wei, arXiv:cond-mat/0403409), while its gaps are usually too narrow, and its spin splittings have had only one test against measurement (Sakano et al., arXiv:1205.3005)."}, "notes": ["The bands, and so the gap, were made self-consistent with spin–orbit coupling, with no atom moved.", "The crystal has an inversion, which with time reversal keeps every level twofold, so no band's spins are split.", "Coordinates of k are in the reciprocal axes of the conventional cell."], "caution": "The crystal's structure or ground state is in some doubt; see the notes after the results.", "structure": {"cell": {"a": 7.463, "b": 7.496, "c": 12.379, "alpha": 95.01, "beta": 97.79, "gamma": 109.79}, "sites": [["Ca", "1a", 0, 0, 0], ["C", "2i", 0.1107, 0.0576, 0.3432], ["C", "2i", 0.3145, 0.7173, 0.4868], ["C", "2i", 0.3415, 0.9183, 0.8531], ["C", "2i", 0.3417, 0.2475, 0.5076], ["C", "2i", 0.4419, 0.0622, 0.7809], ["C", "2i", 0.4591, 0.6722, 0.4356], ["C", "2i", 0.4577, 0.1011, 0.3648], ["O", "2i", 0.0582, 0.786, 0.1189], ["O", "2i", 0.1753, 0.4239, 0.7549], ["O", "2i", 0.2104, 0.9502, 0.8951], ["O", "2i", 0.2065, 0.2729, 0.5454], ["O", "2i", 0.2569, 0.2577, 0.11], ["O", "2i", 0.2602, 0.4864, 0.2852], ["O", "2i", 0.2591, 0.6007, 0.0356], ["O", "2i", 0.3966, 0.7787, 0.8677], ["N", "2i", 0.1322, 0.6507, 0.4372], ["N", "2i", 0.3081, 0.1373, 0.4057], ["N", "2i", 0.3595, 0.8286, 0.5843], ["N", "2i", 0.4132, 0.9843, 0.2701], ["N", "2i", 0.4318, 0.5595, 0.3403], ["H", "2i", 0.0371, 0.2884, 0.8389], ["H", "2i", 0.019, 0.1072, 0.3895], ["H", "2i", 0.0307, 0.6861, 0.4717], ["H", "2i", 0.0593, 0.9019, 0.333], ["H", "2i", 0.0961, 0.5715, 0.3614], ["H", "2i", 0.1061, 0.1073, 0.2633], ["H", "2i", 0.1158, 0.6967, 0.0864], ["H", "2i", 0.2593, 0.552, 0.7898], ["H", "2i", 0.238, 0.3902, 0.6963], ["H", "2i", 0.2582, 0.3439, 0.1766], ["H", "2i", 0.2613, 0.4721, 0.0364], ["H", "2i", 0.2744, 0.9274, 0.2272], ["H", "2i", 0.3045, 0.6514, 0.9699], ["H", "2i", 0.3313, 0.0761, 0.7185], ["H", "2i", 0.3833, 0.2409, 0.1215], ["H", "2i", 0.5136, 0.2004, 0.8334]], "relaxed_in": "r²SCAN+rVV10", "starting_structure": "a measured one from the Crystallography Open Database"}, "values": {"r²SCAN_gap_without_the_coupling_eV": 1.96, "r²SCAN_gap_with_the_coupling_eV": 1.96, "valence_top_at": "zone-boundary point k = (0.5, −0.5, 0)", "conduction_bottom_at": "near k = (0.25, 0, 0)", "valence_spin_splitting_meV": 0, "valence_spin_splitting_coefficient_α_eV_Å": 0, "conduction_spin_splitting_meV": 0, "conduction_spin_splitting_coefficient_α_eV_Å": 0}, "ground_state": {"method": "r²SCAN+rVV10", "program": "dft", "energy_above_hull_meV_per_atom": 170, "magnetic_order": "none"}, "notes_on_the_results": {"notes": ["Without the coupling, neither edge is a threefold level that lies clear of the other bands, so no split-off energy is given.", "The remaining notes are on the crystal's structure and ground state.", "In our tests on crystals of molecules, so narrow a gap in r²SCAN+rVV10 was typically 25 to 40% narrower than HSE06's, which may itself be too narrow."]}, "run_times": {"this_property": ["r²SCAN single point, 2 runs (73 atoms): 9 s (18 k-points) and 40 s (75 k-points) on 16 vCPUs (Intel Xeon).", "r²SCAN single point with band energies, 3 runs (73 atoms, 18 k-points): from 18 s (bands at 15 k-points) to 57 s (bands at 96 k-points) on 16 vCPUs (Intel Xeon), summing to 1.9 min.", "r²SCAN+SOC single point with band energies (73 atoms, 18 k-points, with a search for the band edges over many further k-points): 64 s on 16 vCPUs (Intel Xeon).", "Together these used 61 vCPU-minutes."]}}